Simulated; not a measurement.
{"formula": "Nb2AlC", "space_group": "P6_3/mmc", "property": "the optical frequencies, with the atoms that move in each", "method": {"name": "lattice dynamics at Γ, starting from the crystal as relaxed in optB86b-vdW", "program": "VASP 6.6.1", "run_in": "optB86b-vdW", "as_run": ["VASP calculated the vibrations at Γ from displacements in optB86b-vdW, for the relaxed crystal."], "in_general": "The harmonic frequencies at the zone centre of the primitive cell are calculated in the ground state's own method and magnetic order, for a metal or an insulator. They leave out the longitudinal shift, anharmonicity and the rest of the zone, so they can't show that a crystal is stable. Against 15 or more crystals' measurements, r²SCAN's and HSE06's highest frequency was typically 2 or 3% off, more if soft. Our DFT code gives the force constants, or VASP the forces on displaced atoms, from which our own scripts take them. The scripts impose the crystal's symmetry and the acoustic sum rule, and find the modes."}, "notes": ["VASP calculated the vibrations at Γ from displacements in optB86b-vdW, for the relaxed crystal."], "values": {"lowest_optical_vibration_at_Γ_in_cm⁻¹": 83, "highest_vibration_at_Γ_without_the_longitudinal_shift_in_cm⁻¹": 640}, "structure": {"cell": {"a": 3.105, "c": 13.903}, "sites": [["Nb", "4f", "1/3", "2/3", 0.5896], ["Al", "2c", "1/3", "2/3", 0.25], ["C", "2a", 0, 0, 0]], "relaxed_in": "optB86b-vdW", "starting_structure": "a calculated one from the Materials Project"}, "notes_on_the_results": {"notes": ["Optical vibrations at Γ in cm⁻¹, each with the element that has the largest share of its kinetic energy: 83 (×2, 94% Nb), 124 (94% Nb), 146 (×2, 52% Al), 178 (×2, 100% Nb), 183 (×2, 88% Al), 195 (×2, 52% Nb), 216 (79% Nb), 251 (100% Nb), 341 (79% Al), 349 (88% Al), 621 (94% C), 623 (94% C), 639 (×2, 94% C), 640 (×2, 94% C).", "Each element's frequency in cm⁻¹, if one of its atoms moved in every primitive cell, all in step, with the other atoms held, as a root mean square over sites and directions: Nb 190, Al 233 and C 616. That leaves out the forces between an atom and its own copies, the nearest 3.1 Å away, so an atom that moved alone could be far faster. The root mean square of all the frequencies at Γ, with the three acoustic ones as zero, is 356 cm⁻¹."]}, "run_times": {"this_calculation": ["VASP, optB86b-vdW forces in one displaced cell for Γ phonons, 5 runs (8 atoms, 1,024 k-points): 3.1 to 6.7 min each on 16 vCPUs, summing to 26 min."]}}